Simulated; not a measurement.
{"formula": "WO3", "space_group": "Cmcm", "property": "orbital make-up of the electronic states", "method": {"name": "r²SCAN, with Löwdin's projections of the states", "program": "our DFT code", "known_error": "In our tests on 61 crystals, our DFT code and VASP agreed within 0.05 eV on a centre and 1 point on a share nine times in ten, but another choice of orbitals often changes a share by 10 to 60% of itself, and typically moves a centre by 0.1 eV, or by 0.3 for an early metal's d and 0.7 for a metal's p."}, "notes": ["Our DFT code projects the states on free atoms' orbitals, made orthogonal by Löwdin's method, and our own script averages over energy, so counts and shares are approximate.", "A shell's centre is the mean energy of the middle 80% of its filled states, over all its element's atoms, and its marks are the means around their 10% and 90% points. Its count includes its share of the bonds, so a formally empty shell has one too.", "What a shell has below the lowest energy that is counted, as in the 2s bands of N, O and F, is left out, so its count can be short.", "Energies are from the valence-band top, and states are counted down to −12 eV. A shell may have gaps between its marks, so its centre is a mean and needn't be a level. Weight in a distant band can pull a mark far out, and the centre too.", "The shares of the highest filled and the lowest empty state are means over any states that are degenerate with them. Those within 0.3 eV can differ, since a flatter band nearby can outweigh that state.", "The rest of the states lies in shells that aren't named, such as most elements' outer s, or in no orbital, as between the atoms. Most metals' empty p shells aren't projected on, so their neighbours' counts and shares take in part of that weight.", "These states are calculated without spin–orbit coupling, which would split W 5d.", "The remaining notes are on the crystal's structure and ground state.", "The gap in r²SCAN is typically 20 to 30% too narrow, by our tests.", "With spin–orbit coupling a gap in r²SCAN is usually too narrow, so it needn't be nearer the real one than the gap without."], "values": {"filled_shells": {"W 5d": {"electrons_per_atom": 3.0, "centre_eV": -4.51, "lower_mark_eV": -6.5, "upper_mark_eV": -2.7}, "O 2p": {"electrons_per_atom": 4.8, "centre_eV": -2.84, "lower_mark_eV": -5.8, "upper_mark_eV": -0.7}}, "shares_within_0.3_eV_of_the_valence_band_top_percent": {"O 2p": 99, "the rest": 1}, "shares_within_0.3_eV_of_the_conduction_band_bottom_percent": {"W 5d": 82, "O 2p": 16, "the rest": 2}, "shares_of_the_highest_filled_state_percent": {"O 2p": 100}, "shares_of_the_lowest_empty_state_percent": {"W 5d": 88, "O 2p": 9, "the rest": 3}}, "structure": {"cell": {"a": 5.469, "b": 5.505, "c": 7.431}, "sites": [["W", "4c", 0, 0.0637, 0.25], ["O", "4a", 0, 0, 0], ["O", "8g", 0.2526, 0.7699, 0.25]], "relaxed_in": "r²SCAN", "starting_structure": "a calculated one from the Materials Project"}, "ground_state": {"method": "r²SCAN", "program": "our DFT code", "energy_above_hull_meV_per_atom": 0, "magnetic_order": "none"}, "run_times": {"this_property": ["Our DFT code, r²SCAN single point with density of states (8 atoms, 196 k-points, 1,568-point k-mesh for the density of states): 8 s on 16 vCPUs (AMD EPYC)."]}}